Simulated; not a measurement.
{"formula": "Ac2Ni2In", "space_group": "Cmmm", "property": "optical response and colour of a metal", "method": {"name": "r²SCAN", "program": "dft", "known_error": "In our tests on 21 metals, its reflectance near 633 nm missed the measured one by 4 percentage points in the median, but by 19 to 28 in copper, TiN and AuAl₂, and in an earlier test by 38 in VN."}, "notes": ["The spectrum is that of independent particles, without local fields or spin–orbit coupling. The free electrons' damping isn't calculated, but taken as 0.1 eV. The transitions between bands are smeared by 0.1 eV, and their lifetimes, which would smooth peaks and dips, are left out.", "A reflectance is a flat surface's at normal incidence, and the colour is that of its mirror reflection in daylight. They and ε are means over polarisations. The film is free-standing and has that mean ε, and the sunlight is AM1.5G. The sphere is far smaller than the wavelength, and a value for a range is a mean over photon energy.", "The lowest plasmon is taken as the first energy at which ε₁ rises through zero with an ε₂ under 2, or under 5 if that zero is sharp. The strongest peak of energy loss can lie far higher. Over 8 eV ε₁ often grazes zero, so the plasmon can be many eV wide, and another zero could have counted. Its energy hasn't been tested against measurement."], "structure": {"cell": {"a": 4.118, "b": 15.158, "c": 4.102}, "sites": [["Ac", "4i", 0, 0.136, 0], ["Ni", "4j", 0, 0.2935, 0.5], ["In", "2c", 0.5, 0, 0.5]], "relaxed_in": "r²SCAN", "starting_structure": "a calculated one from the Open Quantum Materials Database"}, "values": {"unscreened_plasma_energy_of_free_electrons_eV": 3.94, "least_unscreened_plasma_energy_over_polarisations_eV": 2.83, "polarisation_of_plasmon_and_onset": "along a", "lowest_plasmon_eV": 11.22, "interband_onset_eV": null, "reflectance_percent": {"450 nm": 54, "550 nm": 58, "633 nm": 58, "650 nm": 58}, "permittivity_at_633_nm": {"ε1": -4.0, "ε2": 21}, "interband_ε2": {"0.5 eV": 67, "0.75 eV": 53, "1 eV": 33, "1.25 eV": 27, "1.5 eV": 26, "2 eV": 20, "3 eV": 13, "5 eV": 5.0}, "plasmonic_quality_−ε1/ε2_at_633_nm": 0.19, "colour_CIELAB": {"L*": 81, "a*": -1, "b*": 3, "C*": 3}, "sunlight_absorbed_by_an_opaque_piece_percent": 39, "daylight_through_a_10_nm_film_percent": 23, "width_of_hyperbolic_range_eV": 0.0, "absorption_of_a_small_sphere_in_water_um2_per_um3": {"400 to 700 nm": 17, "700 to 1350 nm": 5.3}, "mean_interband_ε2_from_800_to_2500_nm": 40}, "ground_state": {"method": "r²SCAN", "program": "dft", "energy_above_hull_meV_per_atom": 6, "magnetic_order": "none"}, "notes_on_the_results": {"notes": ["The free electrons' plasma energy is 3.94 eV (4.6 along a, 2.8 along b and 4.1 along c). The plasmon is given for light polarised along a, where the crystal conducts best. With the transitions between bands, the lowest plasmon lies at 11.22 eV, where that polarisation's ε₁ rises through zero and ε₂, with the free electrons' part, is 0.79.", "For light polarised along a, the ε₂ of the transitions between bands is already over 1 at 0.3 eV, the lowest energy that is looked at, so no onset is given. A clear window, in which it stays under 1 just above the plasmon, is looked for only where the plasmon lies under 5 eV.", "At 633 nm, depending on the polarisation, it reflects 59% along a, 54% along b and 61% along c, a contrast of 7 points.", "The absorption of a small sphere of it in water has no strong, clear peak between 0.5 and 5 eV, but rises to 107 μm² per μm³ by 5 eV. The sphere's plasmon needs ε₁ near −3.5 and a small ε₂.", "From 1.22 eV to 1.59 eV, ε₁ is negative for one polarisation and positive for another, and that is the widest of several such stretches. But to count as hyperbolic it has to be larger in size than ε₂ in both, and no such range is 0.05 eV wide. Within that stretch it comes nearest at 1.37 eV, where ε is −8.2 + 25i along a, −5.5 + 28i along b and 3.2 + 26i along c."]}, "run_times": {"this_property": ["r²SCAN single point with independent-particle optics (5 atoms, 512 k-points, 70 empty bands, k·p interpolation between the k-points): 28 min on 4 vCPUs (Intel Xeon)."]}}